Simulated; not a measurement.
{"formula": "Sc2GaSi", "space_group": "Amm2", "property": "relaxed structure and formation energy", "method": {"name": "r²SCAN", "program": "dft", "known_error": "On alloys and other crystals with few anions or none in our tests, it missed measured formation enthalpies by 0.05 eV per atom and volumes by 1.5% on average. Its competing phases and elements may have used any of our builds. Put on one zero, their energies agreed within 0.13 meV per atom in nine of ten, but about one magnetic run in fifty ended in another state."}, "notes": ["A learned potential took the relaxation's first steps, and DFT finished it. No distortion of lower symmetry was looked for, except any that an order of spins or orbitals brings, so the crystal may be unstable against one.", "The hull is built from a list of measured and predicted phases of these elements, in the same method. Most of those were relaxed by a learned potential and then loosely by DFT, which in a few left the potential's cell as it was.", "In our tests the cohesive energies of 22 transition metals missed by 0.4 eV per atom on average, and a compound carries its elements' errors in proportion.", "The states at the Fermi level are averaged over about 0.1 eV.", "A label such as Sc1 counts that element's sites, in the structure's order.", "The formation energy is relative to hcp Sc (ferromagnetic in r²SCAN, unlike the real metal; the moments lower that metal by about 40 meV per Sc atom), α-Ga and diamond Si."], "caution": "Some of these results are doubtful; see the notes after them.", "structure": {"cell": {"a": 3.765, "b": 4.029, "c": 10.028}, "sites": [["Sc", "2a", 0, 0, 0], ["Sc", "2b", 0.5, 0, 0.2772], ["Ga", "2a", 0, 0, 0.7191], ["Si", "2b", 0.5, 0, 0.5579]], "relaxed_in": "r²SCAN", "before_relaxation": {"source": "a guess, made by putting other elements into a known structure and scaling its cell", "space_group": "Amm2", "cell": {"a": 3.808, "b": 4.007, "c": 10.13}, "sites": [["Sc", "2a", 0, 0, 0], ["Sc", "2b", 0.5, 0, 0.28], ["Ga", "2a", 0, 0, 0.7168], ["Si", "2b", 0.5, 0, 0.5583]]}}, "values": {"formation_energy_eV_per_atom": -0.789, "energy_above_hull_meV_per_atom": 0, "cohesive_energy_eV_per_atom": 4.68, "band_gap_eV": 0.0, "states_at_fermi_level_per_eV_per_atom": 0.61, "unenhanced_sommerfeld_coefficient_mJ_per_K2_per_mol_of_atoms": 1.44, "density_g_per_cm3": 4.1, "volume_Å3_per_atom": 19.01, "magnetic_order": "none", "dimensions_of_bonding": 3, "is_polar": true, "nearest_neighbours_Å": {"Ga–Si": 2.48, "Sc–Si": 2.81, "Sc–Ga": 2.82}, "neighbours": {"Sc1": "3 Ga (1 at 2.82 and 2 at 2.98 Å), 4 Si at 2.82 Å and 6 Sc (2 at 3.36 and 4 at 3.55 Å)", "Sc2": "3 Si (1 at 2.81 and 2 at 2.98 Å), 4 Ga at 2.82 Å and 6 Sc (2 at 3.36 and 4 at 3.55 Å)", "Ga": "2 Si at 2.48 Å (99° apart) and 7 Sc (5 at 2.82 and 2 at 2.98 Å)", "Si": "2 Ga at 2.48 Å (99° apart) and 7 Sc (1 at 2.81, 4 at 2.82 and 2 at 2.98 Å)"}, "shortest_distances_of_other_pairs_Å": {"Ga–Ga": 3.76, "Si–Si": 3.76}, "lowest_mixture_of_other_formulas": [{"formula": "Sc4Ga3Si", "space_group": "Pmm2", "share_of_atoms": 0.667, "formation_energy_eV_per_atom": -0.732, "structure_is_from": "Alexandria"}, {"formula": "ScSi", "space_group": "Cmcm", "share_of_atoms": 0.333, "formation_energy_eV_per_atom": -0.87, "structure_is_from": "the Materials Project"}], "energy_above_that_mixture_meV_per_atom": -11}, "notes_on_the_results": {"notes": ["Another structure of this formula, one from OQMD in space group P2_1/m, lies 1 meV per atom below the crystal, which counts as a tie, and has nearly the same volume.", "No lower state came from starting with parallel or opposed spins."]}, "run_times": {"relaxation_and_ground_state": ["The learned potential PET-MAD, first guess at the structure, which DFT may not use (4 atoms): 10 s on 4 vCPUs (AMD EPYC).", "r²SCAN single point, 11 runs: from 11 s (4 atoms, 400 k-points, light settings) to 38 s (8 atoms, 200 k-points, spin-polarised, light settings) on 4 vCPUs (Intel Xeon), summing to 3.9 min.", "r²SCAN single point (8 atoms, 288 k-points, spin-polarised, light settings): 17 s on 16 vCPUs (Intel Xeon).", "r²SCAN relaxation (4 atoms, 480 k-points, 5 steps): 23 s on 4 vCPUs (Intel Xeon).", "r²SCAN relaxation (4 atoms, 2,880 k-points, 5 steps): 30 s on 16 vCPUs (Intel Xeon).", "r²SCAN single point with band energies (4 atoms, 576 k-points, bands at 462 k-points): 31 s on 4 vCPUs (Intel Xeon).", "Together these used 32 vCPU-minutes."]}}